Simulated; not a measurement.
{"formula": "Hg2PuF8", "space_group": "I-4", "property": "relaxed structure and formation energy", "method": {"name": "r²SCAN+U (U = 1 eV on Pu)", "program": "dft", "known_error": "On 18 oxides and halides of Np and Pu in our tests, each left out of the fit of its elements' energies, it missed measured formation enthalpies by 0.04 eV per atom on average, but, partly against estimated enthalpies, it put some halides 0.05 to 0.27 too low."}, "notes": ["A learned potential took the relaxation's first steps, and DFT finished it. No distortion of lower symmetry was looked for, except any that an order of spins or orbitals brings, so the crystal may be unstable against one.", "The values with spin–orbit coupling rest on a further run, with no atom moved and the spins started along c. All the others leave it out.", "The hull is built from a list of measured and predicted phases of these elements, in the same method. Most of those were relaxed by a learned potential and then loosely by DFT, which in a few left the potential's cell as it was.", "The energies of the metals with a U, and of O₂, F₂ and Cl₂, each have a shift that is fitted to measured formation enthalpies.", "The density takes Pu's mass number as 244.", "A label such as F1 counts that element's sites, in the structure's order.", "The formation energy is relative to solid Hg, Pu's fitted energy and F₂'s fitted energy.", "Our list of phases has no other structure of this formula, so none was compared.", "The moments on plutonium are the spins alone, without the orbital moment, which opposes the spin and is usually as large or larger. The real moments on plutonium, and their order, may be quite different, or they may vanish.", "Plutonium has no stable isotope, so this crystal is radioactive.", "The formation energy isn't corrected for spin–orbit coupling.", "In our tests on NpO₂ and PuO₂, the gap in r²SCAN+U was 0.9 to 1.4 eV too narrow (against the measured gaps in McCleskey et al., J. Appl. Phys. 113, 013515, 2013).", "r²SCAN+U can choose the wrong magnetic order, or give one to a crystal that really has none."], "caution": "Some of these results are doubtful; see the notes after them.", "values": {"formation_energy_eV_per_atom": -2.621, "energy_above_hull_meV_per_atom": 35, "band_gap_eV": 2.28, "gap_is_direct": false, "least_direct_gap_eV": 2.35, "density_g_per_cm3": 7.97, "volume_Å3_per_atom": 15.1, "magnetic_order": "ferromagnetic", "kind_of_order_is_decided_in_this_method": false, "net_moment_μB_per_formula_unit": 4.0, "band_gap_with_spin_orbit_eV": 2.23, "dimensions_of_bonding": 3, "is_polar": false, "nearest_neighbours_Å": {"Pu–F": 2.19, "Hg–F": 2.21}, "neighbours": {"Hg": "6 F (2 at 2.21, 2 at 2.31 and 2 at 2.45 Å) [HgF₆ octahedron, uneven bonds, angles 73 to 107°]", "Pu": "8 F (4 at 2.19 and 4 at 2.34 Å) [PuF₈ triangular dodecahedron]", "F1": "2 Hg at 2.31 and 2.45 Å and 1 Pu at 2.34 Å", "F2": "1 Pu at 2.19 Å and 1 Hg at 2.21 Å"}, "shortest_distances_of_other_pairs_Å": {"Hg–Pu": 3.77, "Hg–Hg": 3.98}, "lowest_mixture_of_other_formulas": [{"formula": "HgF2", "space_group": "Fm-3m", "share_of_atoms": 0.545, "formation_energy_eV_per_atom": -1.628, "structure_is_from": "the Materials Project"}, {"formula": "PuF4", "space_group": "C2/c", "share_of_atoms": 0.455, "formation_energy_eV_per_atom": -3.89, "structure_is_from": "the Materials Project"}], "energy_above_that_mixture_meV_per_atom": 35}, "structure": {"cell": {"a": 5.37, "c": 11.517}, "sites": [["Hg", "4e", 0, 0, 0.3272], ["Pu", "2a", 0, 0, 0], ["F", "8g", 0.1556, 0.202, 0.1652], ["F", "8g", 0.1829, 0.7245, 0.5588]], "relaxed_in": "r²SCAN+U (U = 1 eV on Pu)", "before_relaxation": {"source": "a calculated one, made by putting other elements into a structure from the Materials Project or the Crystallography Open Database and relaxing it with the learned potential PET-OMat", "space_group": "I-4", "cell": {"a": 5.472, "c": 11.732}, "sites": [["Hg", "4e", 0, 0, 0.3252], ["Pu", "2a", 0, 0, 0], ["F", "8g", 0.1746, 0.1825, 0.165], ["F", "8g", 0.2226, 0.7601, 0.5562]]}}, "notes_on_the_results": {"notes": ["The lowest orders that were compared lie within 1 meV per magnetic atom of each other, so in this method the crystal would order only below about 10 K, if at all, unless other pairs of spins couple more strongly.", "Through its 6 F, Hg shares an edge with 1 Pu, and corners with 4 Hg (Hg–F–Hg 123°) and 4 Pu. Through its 8 F, Pu shares edges with 2 Hg, and corners with 8 Hg.", "The magnetic order is undecided, since the lowest states are too close to rank with confidence.", "The gap depends on the order: in r²SCAN+U and on the same k-points, another state, with opposed spins and no net moment, has a gap that is 0.06 eV wider.", "An order of the f orbitals strains the crystal by up to 2.1% and shifts atoms by up to 0.08 Å, which is averaged out in the structure that is given. Before that averaging, Pu has 8 F at 2.18 to 2.38 Å.", "Occupations of the f shells' natural orbitals, out of 1 for each spin, with U = 1 eV on Pu: Pu, majority 0.99, 0.98 × 3, 0.10, 0.09, 0.07 and minority 0.08, 0.07, 0.06 × 2, 0.04 × 2, 0.03. These 5f orbitals are found without spin–orbit coupling, which would mix them, so the real states are combinations of them.", "The electrons with a U may settle in several states, and this is the lowest that a search found in this cell. The orbitals with a U have less symmetry than the starting structure, and the atoms were free to follow. An order of f orbitals can distort a crystal far more here than it really does.", "The band gap is indirect, from Γ to the zone-boundary point k = (0.5, 0, 0.5). Both edges of the gap belong to the majority spin. The least direct gap within one spin lies at Γ. Here k is in the reciprocal axes of the conventional cell."]}, "run_times": {"relaxation_and_ground_state": ["r²SCAN+U single point, 14 runs (spin-polarised): from 28 s (11 atoms, 32 k-points, light settings) to 2.8 min (11 atoms, 75 k-points) on 4 vCPUs (Intel Xeon), summing to 15 min.", "r²SCAN+U single point, 2 runs (22 atoms, 24 k-points, spin-polarised, light settings): 19 s each on 16 vCPUs (Intel Xeon).", "r²SCAN+U search for the lowest filling of the orbitals, 3 runs (11 atoms, 16 k-points, spin-polarised, light settings): 26 s to 1.7 min each on 4 vCPUs (Intel Xeon), summing to 3.5 min.", "r²SCAN+U relaxation, 5 runs (spin-polarised): from 54 s (11 atoms, 245 k-points, 2 steps) to 9.1 min (11 atoms, 75 k-points, 28 steps) on 16 vCPUs, summing to 17 min.", "r²SCAN+U single point with band energies, 2 runs (11 atoms, 240 k-points, spin-polarised): 64 s (bands at 48 k-points) and 69 s (bands at 125 k-points) on 16 vCPUs (Intel Xeon).", "r²SCAN+U single point with band energies (11 atoms, 36 k-points, bands at 18 k-points, spin-polarised): 79 s on 4 vCPUs (Intel Xeon).", "r²SCAN+U+SOC single point with band energies (11 atoms, 36 k-points, bands at 18 k-points): 82 s on 16 vCPUs (Intel Xeon).", "Together these used 7.0 vCPU-hours."]}}